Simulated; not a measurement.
{"formula": "La3Ni2Zn2", "space_group": "C2/m", "property": "optical response and colour of a metal", "method": {"name": "r²SCAN", "program": "dft", "known_error": "In our tests on 21 metals, its reflectance near 633 nm missed the measured one by 4 percentage points in the median, but by 19 to 28 in copper, TiN and AuAl₂, and in an earlier test by 38 in VN."}, "notes": ["The spectrum is that of independent particles, without local fields or spin–orbit coupling. The free electrons' damping isn't calculated, but taken as 0.1 eV. The transitions between bands are smeared by 0.1 eV, and their lifetimes, which would smooth peaks and dips, are left out.", "A reflectance is a flat surface's at normal incidence, and the colour is that of its mirror reflection in daylight. They and ε are means over polarisations. The film is free-standing and has that mean ε, and the sunlight is AM1.5G. The sphere is far smaller than the wavelength, and a value for a range is a mean over photon energy.", "r²SCAN misplaces the f levels of La, so the transitions from or to them are unreliable.", "The lowest plasmon is taken as the first energy at which ε₁ rises through zero with an ε₂ under 2, or under 5 if that zero is sharp. The strongest peak of energy loss can lie far higher. Over 8 eV ε₁ often grazes zero, so the plasmon can be many eV wide, and another zero could have counted. Its energy hasn't been tested against measurement."], "structure": {"cell": {"a": 11.224, "b": 3.961, "c": 7.877, "beta": 109.42}, "sites": [["La", "2a", 0, 0, 0], ["La", "4i", 0.1934, 0, 0.6777], ["Ni", "4i", 0.3153, 0, 0.075], ["Zn", "4i", 0.4772, 0, 0.66]], "relaxed_in": "r²SCAN", "starting_structure": "a calculated one from the Alexandria database"}, "values": {"unscreened_plasma_energy_of_free_electrons_eV": 3.14, "least_unscreened_plasma_energy_over_polarisations_eV": 2.83, "polarisation_of_plasmon_and_onset": "in the direction in which the crystal conducts best", "lowest_plasmon_eV": 11.71, "interband_onset_eV": null, "reflectance_percent": {"450 nm": 56, "550 nm": 56, "633 nm": 60, "650 nm": 60}, "permittivity_at_633_nm": {"ε1": -6.4, "ε2": 17}, "interband_ε2": {"0.5 eV": 72, "0.75 eV": 50, "1 eV": 40, "1.25 eV": 33, "1.5 eV": 24, "2 eV": 17, "3 eV": 10, "5 eV": 5.1}, "plasmonic_quality_−ε1/ε2_at_633_nm": 0.36, "colour_CIELAB": {"L*": 80, "a*": 2, "b*": 1, "C*": 2}, "sunlight_absorbed_by_an_opaque_piece_percent": 38, "daylight_through_a_10_nm_film_percent": 27, "width_of_hyperbolic_range_eV": 0.0, "absorption_of_a_small_sphere_in_water_um2_per_um3": {"400 to 700 nm": 19, "700 to 1350 nm": 5.1}, "mean_interband_ε2_from_800_to_2500_nm": 41}, "ground_state": {"method": "r²SCAN", "program": "dft", "energy_above_hull_meV_per_atom": 11, "magnetic_order": "none"}, "notes_on_the_results": {"notes": ["The free electrons' plasma energy is 3.14 eV (3.3 at 37° from a, 3.3 along b and 2.8 at 17° from c). The plasmon is given for light polarised in the direction in which the crystal conducts best. With the transitions between bands, the lowest plasmon lies at 11.71 eV, where that polarisation's ε₁ rises through zero and ε₂, with the free electrons' part, is 0.65.", "For light polarised in the direction in which the crystal conducts best, the ε₂ of the transitions between bands is already over 1 at 0.3 eV, the lowest energy that is looked at, so no onset is given. A clear window, in which it stays under 1 just above the plasmon, is looked for only where the plasmon lies under 5 eV.", "At 633 nm, depending on the polarisation, the reflectance runs from 56 to 66%, a contrast of 10 points.", "The absorption of a small sphere of it in water has no strong, clear peak between 0.5 and 5 eV, but rises to 88 μm² per μm³ by 5 eV. The sphere's plasmon needs ε₁ near −3.5 and a small ε₂.", "From 0.71 eV to 0.96 eV, ε₁ is negative for one polarisation and positive for another. But to count as hyperbolic it has to be larger in size than ε₂ in both, and no such range is 0.05 eV wide. Within that stretch it comes nearest at 0.84 eV, where ε is −23 + 37i at 50° from c and 2.4 + 47i at 30° from a."]}, "run_times": {"this_property": ["r²SCAN single point with independent-particle optics (7 atoms, 450 k-points, 225-point k-mesh for the optics, 141 bands, k·p interpolation between the k-points): 3.2 min on 4 vCPUs (AMD EPYC)."]}}